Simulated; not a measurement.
{"series": "added S, on bare Al(110)", "what_changes": "the coverage", "about": "These values are gathered from the members' own records, and the series may have further members that aren't given here. A pair of members is compared in the methods that have both. The methods disagree on it if two put it in opposite orders, each by more than any stated margin, and it's otherwise too close to tell if one is within that margin. Signs are counted likewise. A percentage is null where the mean size is within the margin. Agreement between methods doesn't show that they're right.", "quantities": [{"quantity": "the mean energy of 1/2 S₂(g) → S(surface), in eV", "methods_and_checks": ["r²SCAN+rVV10, on the lowest structures that a search on learned potentials and DFT's relaxations found. A mean or a change counts from the starting surface. RPBE and rev-vdW-DF2 are single points on the r²SCAN+rVV10 structures and lattice, and of those only rev-vdW-DF2 has dispersion. The cell keeps the untreated lattice, so a modified layer can be strained. Energies have no zero-point, thermal or spin–orbit terms, and none is a barrier. Against measurements, r²SCAN+rVV10 overbound atoms on metals by a mean 12% of their bonds (28% for halogens), where RPBE erred by 5%, and its shifts of levels were off by 38%. Both missed our marks."], "members": [{"member": "1.1 per nm², or 1/8 for each (1×1) cell of the unreconstructed face", "note": "The added atoms lie on the surface, and break none of its back bonds.", "r²SCAN+rVV10": -2.63, "RPBE": -2.15, "rev-vdW-DF2": -2.44}, {"member": "2.2 per nm², or 1/4 for each (1×1) cell of the unreconstructed face", "note": "The added atoms lie on the surface, and break none of its back bonds.", "r²SCAN+rVV10": -2.61, "RPBE": -2.03, "rev-vdW-DF2": -2.43}, {"member": "4.4 per nm², or 1/2 for each (1×1) cell of the unreconstructed face", "note": "Back bonds broken in the cell: 8. Added atoms that lie beneath a neighbour: 0. Atoms other than H, N, O, S and halogens that lie over 1.2 Å from the starting places that they best match: 2 Al (up to 2.3 Å).", "r²SCAN+rVV10": -2.69, "RPBE": -2.19, "rev-vdW-DF2": -2.58}, {"member": "6.7 per nm², or 3/4 for each (1×1) cell of the unreconstructed face", "note": "Back bonds broken in the cell: 14. Added atoms that lie beneath a neighbour: 0. Atoms other than H, N, O, S and halogens that lie over 1.2 Å from the starting places that they best match: 4 Al (up to 2.4 Å).", "r²SCAN+rVV10": -2.74, "RPBE": -2.23, "rev-vdW-DF2": -2.62}, {"member": "8.9 per nm², or 1 for each (1×1) cell of the unreconstructed face", "note": "Back bonds broken in the cell: 16. Added atoms that lie beneath a neighbour: 0. Atoms other than H, N, O, S and halogens that lie over 1.2 Å from the starting places that they best match: 4 Al (up to 2.3 Å). New bonds among the surface's own atoms: 4 Al–Al.", "r²SCAN+rVV10": -2.7, "RPBE": -2.14, "rev-vdW-DF2": -2.59}, {"member": "13.3 per nm², or 3/2 for each (1×1) cell of the unreconstructed face", "note": "Back bonds broken in the cell: 42. Added atoms that lie beneath a neighbour: 6. Atoms other than H, N, O, S and halogens that lie over 1.2 Å from the starting places that they best match: 8 Al (up to 3.9 Å; 6 lifted by over 1.5 Å, and at most 3.5). With so many moved, another matching of the atoms could give far fewer broken and new bonds. New bonds among the surface's own atoms: 4 Al–Al.", "r²SCAN+rVV10": -2.69, "RPBE": -2.19, "rev-vdW-DF2": -2.6}, {"member": "17.8 per nm², or 2 for each (1×1) cell of the unreconstructed face", "note": "Back bonds broken in the cell: 54. Added atoms that lie beneath a neighbour: 8. Atoms other than H, N, O, S and halogens that lie over 1.2 Å from the starting places that they best match: 8 Al (up to 5.1 Å; 8 lifted by over 1.5 Å, and at most 4.7). With so many moved, another matching of the atoms could give far fewer broken and new bonds.", "r²SCAN+rVV10": -2.65, "RPBE": -2.07, "rev-vdW-DF2": -2.56}], "agreement": {"margin": 0.03, "all methods": {"on_each_member's_sign": {"agree": 7, "disagree": 0}, "on_each_pair's_order": {"agree": 11, "disagree": 1, "too_close_to_tell": 9}}, "RPBE against r²SCAN+rVV10": {"on_each_member's_sign": {"agree": 7, "disagree": 0}, "on_each_pair's_order": {"agree": 15, "disagree": 0, "too_close_to_tell": 6}, "mean_difference": 0.53, "mean_absolute_difference_as_percent_of_the_mean_size": 19.8, "mean_absolute_difference_in_changes_between_members_as_percent_of_their_mean_size": 91.2}, "rev-vdW-DF2 against r²SCAN+rVV10": {"on_each_member's_sign": {"agree": 7, "disagree": 0}, "on_each_pair's_order": {"agree": 12, "disagree": 0, "too_close_to_tell": 9}, "mean_difference": 0.127, "mean_absolute_difference_as_percent_of_the_mean_size": 4.8, "mean_absolute_difference_in_changes_between_members_as_percent_of_their_mean_size": 86.0}}}, {"quantity": "the change of the work function, in eV", "methods_and_checks": [{"for": ["1.1 per nm², or 1/8 for each (1×1) cell of the unreconstructed face", "2.2 per nm², or 1/4 for each (1×1) cell of the unreconstructed face"], "about": "r²SCAN+rVV10, on the lowest structures that a search on learned potentials and DFT's relaxations found. A mean or a change counts from the starting surface. RPBE and rev-vdW-DF2 are single points on the r²SCAN+rVV10 structures and lattice, and of those only rev-vdW-DF2 has dispersion. The cell keeps the untreated lattice, so a modified layer can be strained. Energies have no zero-point, thermal or spin–orbit terms, and none is a barrier. Against measurements, r²SCAN+rVV10 overbound atoms on metals by a mean 12% of their bonds (28% for halogens), where RPBE erred by 5%, and its shifts of levels were off by 38%. Both missed our marks."}, {"for": ["4.4 per nm², or 1/2 for each (1×1) cell of the unreconstructed face", "6.7 per nm², or 3/4 for each (1×1) cell of the unreconstructed face", "8.9 per nm², or 1 for each (1×1) cell of the unreconstructed face", "13.3 per nm², or 3/2 for each (1×1) cell of the unreconstructed face", "17.8 per nm², or 2 for each (1×1) cell of the unreconstructed face"], "about": "r²SCAN+rVV10, on the lowest structures that a search on learned potentials and DFT's relaxations found. A mean or a change counts from the starting surface. RPBE and rev-vdW-DF2 are single points on the r²SCAN+rVV10 structures and lattice, and of those only rev-vdW-DF2 has dispersion. The cell keeps the untreated lattice, so a modified layer can be strained. Energies have no zero-point, thermal or spin–orbit terms, and none is a barrier. Against measurements, r²SCAN+rVV10 overbound atoms on metals by a mean 12% of their bonds (28% for halogens), where RPBE erred by 5%, and its shifts of levels were off by 38%. Both missed our marks. A rebuilt layer's shift of levels depends on the structure that its search ended in, which all the methods share. In 76 such layers a second search moved it by a mean 22% (0.24 eV) in r²SCAN+rVV10, and by up to 2 eV, with a change of sign. It moved 78 plain overlayers' shifts by a mean 4%, and seven of those by 0.05 to 0.5 eV."}], "members": [{"member": "1.1 per nm², or 1/8 for each (1×1) cell of the unreconstructed face", "r²SCAN+rVV10": 0.36, "RPBE": 0.34, "rev-vdW-DF2": 0.34}, {"member": "2.2 per nm², or 1/4 for each (1×1) cell of the unreconstructed face", "r²SCAN+rVV10": 0.13, "RPBE": 0.12, "rev-vdW-DF2": 0.14}, {"member": "4.4 per nm², or 1/2 for each (1×1) cell of the unreconstructed face", "r²SCAN+rVV10": 0.08, "RPBE": 0.12, "rev-vdW-DF2": 0.15}, {"member": "6.7 per nm², or 3/4 for each (1×1) cell of the unreconstructed face", "r²SCAN+rVV10": 0.14, "RPBE": 0.18, "rev-vdW-DF2": 0.22}, {"member": "8.9 per nm², or 1 for each (1×1) cell of the unreconstructed face", "r²SCAN+rVV10": 0.14, "RPBE": 0.17, "rev-vdW-DF2": 0.23}, {"member": "13.3 per nm², or 3/2 for each (1×1) cell of the unreconstructed face", "r²SCAN+rVV10": 0.45, "RPBE": 0.47, "rev-vdW-DF2": 0.49}, {"member": "17.8 per nm², or 2 for each (1×1) cell of the unreconstructed face", "r²SCAN+rVV10": 0.44, "RPBE": 0.44, "rev-vdW-DF2": 0.49}], "agreement": {"margin": 0.03, "all methods": {"on_each_member's_sign": {"agree": 7, "disagree": 0}, "on_each_pair's_order": {"agree": 16, "disagree": 0, "too_close_to_tell": 5}}, "RPBE against r²SCAN+rVV10": {"on_each_member's_sign": {"agree": 7, "disagree": 0}, "on_each_pair's_order": {"agree": 16, "disagree": 0, "too_close_to_tell": 5}, "mean_difference": 0.0143, "mean_absolute_difference_as_percent_of_the_mean_size": 9.2, "mean_absolute_difference_in_changes_between_members_as_percent_of_their_mean_size": 15.9}, "rev-vdW-DF2 against r²SCAN+rVV10": {"on_each_member's_sign": {"agree": 7, "disagree": 0}, "on_each_pair's_order": {"agree": 16, "disagree": 0, "too_close_to_tell": 5}, "mean_difference": 0.0457, "mean_absolute_difference_as_percent_of_the_mean_size": 20.7, "mean_absolute_difference_in_changes_between_members_as_percent_of_their_mean_size": 25.6}}}, {"quantity": "the energy to take off Al(g), in eV", "methods_and_checks": ["r²SCAN+rVV10. Each value is one local removal from the lowest structure that a search found, with ligands from within 5 Å. What stays behind was only relaxed, so a value is an upper bound, and can jump by several eV between members with the atom that was within reach and how well its hole heals. All the methods share those structures, so their agreement doesn't make such a jump a trend in etching. None has been checked against a measurement. RPBE and rev-vdW-DF2 are single points on the r²SCAN+rVV10 structures and lattice, and of those only rev-vdW-DF2 has dispersion. The cell keeps the untreated lattice, so a modified layer can be strained. Energies have no zero-point, thermal or spin–orbit terms, and none is a barrier."], "members": [{"member": "1.1 per nm², or 1/8 for each (1×1) cell of the unreconstructed face", "note": "Bonds cut: 6 Al–Al and 1 Al–S.", "r²SCAN+rVV10": 4.17, "RPBE": 3.5, "rev-vdW-DF2": 3.55}, {"member": "2.2 per nm², or 1/4 for each (1×1) cell of the unreconstructed face", "note": "Bonds cut: 6 Al–Al and 1 Al–S.", "r²SCAN+rVV10": 3.84, "RPBE": 3.1, "rev-vdW-DF2": 3.32}, {"member": "4.4 per nm², or 1/2 for each (1×1) cell of the unreconstructed face", "note": "Bonds cut: 6 Al–Al and 2 Al–S.", "r²SCAN+rVV10": 3.43, "RPBE": 2.8, "rev-vdW-DF2": 3.05}, {"member": "6.7 per nm², or 3/4 for each (1×1) cell of the unreconstructed face", "note": "Bonds cut: 6 Al–Al and 1 Al–S.", "r²SCAN+rVV10": 4.34, "RPBE": 3.56, "rev-vdW-DF2": 3.79}, {"member": "8.9 per nm², or 1 for each (1×1) cell of the unreconstructed face", "note": "Bonds cut: 7 Al–Al and 3 Al–S.", "r²SCAN+rVV10": 3.58, "RPBE": 2.85, "rev-vdW-DF2": 3.14}, {"member": "13.3 per nm², or 3/2 for each (1×1) cell of the unreconstructed face", "note": "Bonds cut: 2 Al–Al and 3 Al–S.", "r²SCAN+rVV10": 4.5, "RPBE": 4.01, "rev-vdW-DF2": 4.05}, {"member": "17.8 per nm², or 2 for each (1×1) cell of the unreconstructed face", "note": "Bonds cut: 2 Al–Al and 3 Al–S.", "r²SCAN+rVV10": 4.5, "RPBE": 3.82, "rev-vdW-DF2": 4.06}], "agreement": {"margin": 0.03, "all methods": {"on_each_member's_sign": {"agree": 7, "disagree": 0}, "on_each_pair's_order": {"agree": 20, "disagree": 0, "too_close_to_tell": 1}}, "RPBE against r²SCAN+rVV10": {"on_each_member's_sign": {"agree": 7, "disagree": 0}, "on_each_pair's_order": {"agree": 20, "disagree": 0, "too_close_to_tell": 1}, "mean_difference": -0.674, "mean_absolute_difference_as_percent_of_the_mean_size": 16.6, "mean_absolute_difference_in_changes_between_members_as_percent_of_their_mean_size": 20.7}, "rev-vdW-DF2 against r²SCAN+rVV10": {"on_each_member's_sign": {"agree": 7, "disagree": 0}, "on_each_pair's_order": {"agree": 20, "disagree": 0, "too_close_to_tell": 1}, "mean_difference": -0.486, "mean_absolute_difference_as_percent_of_the_mean_size": 12.0, "mean_absolute_difference_in_changes_between_members_as_percent_of_their_mean_size": 18.4}}}]}